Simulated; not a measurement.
{"formula": "Ag2CdSiS4", "space_group": "Pmn2_1", "property": "point defect", "of": {"defect": "S on Cd's site"}, "method": {"name": "HSE06 supercell at one k-point, with the atoms held where r²SCAN left them after a search in PBEsol, and corrected for its size", "program": "VASP 6.6.1, with our DFT code for the band gap and the permittivities, and pydefect 0.10.1 for the correction", "known_error": "This sort of defect wasn't checked systematically, but donors' levels deeper than 0.1 eV were 0.3 eV from measured ones on average, and anion vacancies' 0.5 eV; it binds localised holes less deeply than our study in r²SCAN, by up to 2 eV in the widest gaps."}, "notes": ["Charges from +4 to −2 were calculated, in a supercell of 48 atoms whose images lie 9.7 Å apart. There, at one mean-value k-point, away from Γ, VASP relaxed 22 defect structures with PBEsol, and then, with r²SCAN, the best at each charge that the defect held. A relaxation stops, often at its first step in the second functional, once it is predicted to gain under 4 meV more in the first or 8 meV in the second, and that gain is counted. One that runs out of steps may have up to 50 meV left. The size correction (after Kumagai and Oba) uses a static permittivity of 8.1 to 9.3 by axis.", "VASP then ran HSE06 on six of the defect's structures and on the perfect cell, with the atoms held. Those are the states that were stable in r²SCAN or might become so, and the hybrid hasn't tested any other charge. The valence-band top is the perfect cell's highest level, moved by r²SCAN's step from its k-point to the true top, and the gap of 2.2 eV is HSE06's by our DFT code.", "The remaining notes are on the crystal's structure and ground state.", "r²SCAN puts Cu's and Ag's filled d levels too high, so such a compound's gap is typically 0.6 to 1.1 eV too narrow, and can close."], "caution": "Some of these results are doubtful; see the notes after them.", "structure": {"cell": {"a": 7.649, "b": 7.043, "c": 6.607}, "sites": [["Ag", "4b", 0.2397, 0.1732, 0], ["Cd", "2a", 0, 0.3631, 0.4813], ["Si", "2a", 0, 0.6766, 0.9833], ["S", "2a", 0, 0.3945, 0.8677], ["S", "2a", 0, 0.6814, 0.3056], ["S", "4b", 0.2263, 0.828, 0.8799]], "relaxed_in": "r²SCAN", "starting_structure": "a calculated one from the Materials Cloud three-dimensional crystals database, as copied in the data set Massive Atomic Diversity"}, "values": {"host_band_gap_eV": 2.2, "stable_charges": [0, -2], "further_charges_may_be_stable": true, "transition_levels": [{"charges": "0/-2", "above_valence_band_eV": 1.34, "below_conduction_band_eV": 0.86}]}, "ground_state": {"method": "r²SCAN", "program": "our DFT code", "energy_above_hull_meV_per_atom": 0, "magnetic_order": "none"}, "notes_on_the_results": {"notes": ["As the Fermi level rises through the gap, the defect's charge goes from 0 to −2. (0/−2) lies 1.34 eV above the valence-band top and 0.86 eV below the conduction-band bottom. It takes more than one electron at once, but there the charge −1 lies 0.03 eV higher, so near that a negative U isn't shown. No positive state was found to be stable in the gap (though the crossing (+1/0) lies only 0.04 eV inside the valence band).", "Counting from the valence-band top, the study from r²SCAN's energies, in the same gap, has (0/−1) unsettled at 1.05 eV; (−1/−2) at 1.36 eV. That study's energy at a charge of −1 isn't plain r²SCAN's, whose self-interaction tends to spread a carrier. The trapped hole's energy is taken from its orbital, as calculated in the same structure without that carrier.", "At a charge of 0, it has 2 S at 2.07 Å, where Cd had 4 S at 2.53 to 2.58 Å, and lies 0.9 Å off the site. At a charge of −2, it has 1 S at 2.09 Å and 1 Ag at 2.51 Å, where Cd had 4 S at 2.53 to 2.58 Å, and lies 1.9 Å off the site, and one S atom has moved 1.2 Å away from the defect's site.", "With self-interaction taken out, the study in r²SCAN traps a hole 1.36 eV from the valence-band top, at a charge of −1. Methods can differ by half an eV or more on such a carrier, even on one structure.", "Places off the site weren't searched at a charge of +4, and so small an ion may lie lower at one. Only the nearest neighbours are listed, so longer bonds may be left out."]}, "run_times": {"this_property": ["Our DFT code, r²SCAN single point (16 atoms, 36 k-points): 16 s on 4 vCPUs (AMD EPYC).", "Our DFT code, HSE06 single point (16 atoms, 36 k-points): 73 s on 16 vCPUs (AMD EPYC).", "Our DFT code, r²SCAN single point with band energies (16 atoms, 54 k-points, bands at 4 k-points): 20 s on 4 vCPUs (AMD EPYC).", "Our DFT code, r²SCAN DFPT Γ-point phonons, permittivity and Born charges with their ground state (16 atoms, 48 k-points, further k-points of its own for the field's response): 98 s on 16 vCPUs (AMD EPYC).", "pydefect, finite-size charge corrections, 33 runs: 2 to 3 s each on 4 vCPUs, summing to 69 s.", "Its runs, timed or not, include those on the perfect crystal, and the semilocal search for the defect's structures."]}}